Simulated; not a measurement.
{"formula": "SrNi2Ga2", "space_group": "Fddd", "property": "electric field gradients and quadrupole couplings", "method": {"name": "r²SCAN", "program": "our DFT code", "known_error": "In our tests on 74 crystals, 83 quadrupole couplings of various elements lay typically 10% from the measured ones, and within 25% four times in five, though small ones can be far off."}, "notes": ["The gradients are for atoms at rest. Vzz is the tensor's principal value of largest size. A coupling is the size of eQVzz/h, for the isotope's tabulated quadrupole moment Q (Stone, IAEA, INDC(NDS)-0833, 2021).", "The gradient at Ni is less sure than the known error says. In our repeats of gradients over 0.3 × 10²¹ V/m² that passed our other checks, our DFT code's and VASP's sizes differed by over a quarter at 17 of 48 sites of Ni and 12 of 44 of Ir, against 4% of all others."], "caution": "Some of these results are doubtful; see the notes after them.", "structure": {"origin_choice": 2, "cell": {"a": 5.791, "b": 10.379, "c": 12.413}, "sites": [["Sr", "8a", 0.125, 0.125, 0.125], ["Ni", "16g", 0.125, 0.125, 0.5139], ["Ga", "16f", 0.125, 0.4405, 0.125]], "relaxed_in": "r²SCAN", "starting_structure": "a calculated one from the Alexandria database"}, "values": {"sites": {"Sr": {"Vzz_1e21_V_per_m2": -5.01, "asymmetry": 0.87, "isotope": "87Sr", "quadrupole_coupling_size_MHz": 37.0, "highest_NQR_line_MHz": 5.76}, "Ni": {"Vzz_1e21_V_per_m2": -1.49, "asymmetry": 0.37, "isotope": "61Ni", "quadrupole_coupling_size_MHz": 5.82, "highest_NQR_line_MHz": 2.98}, "Ga": {"Vzz_1e21_V_per_m2": 10.7, "asymmetry": 0.44, "Vzz_axis": "at 80° to its shortest bond (to Ni)", "isotope": "69Ga", "quadrupole_coupling_size_MHz": 44.1, "highest_NQR_line_MHz": 22.7}}}, "ground_state": {"method": "r²SCAN", "program": "our DFT code", "energy_above_hull_meV_per_atom": 30, "magnetic_order": "none"}, "notes_on_the_results": {"notes": ["By Löwdin's projections, Ga's p orbital along the axis of Vzz holds 0.71 electrons, and the two across it 0.84 each on average. These counts move charge from anions to cations, so they compare only between sites with like neighbours, and to about 0.03 electron. In our tests an imbalance of under 0.2 electron followed the gradient poorly.", "At Sr and Ni, a coarser mesh of k-points may change the gradient by up to a quarter, or by 0.04 × 10²¹ V/m² where it is small.", "Where the asymmetry is near 1, Vzz's sign and axis say little."]}, "run_times": {"this_property": ["Our DFT code, r²SCAN single point with electric field gradients, 2 runs (10 atoms): 19 s (1,215 k-points) and 45 s (2,592 k-points) on 16 vCPUs.", "Our DFT code, r²SCAN single point (10 atoms, 500 k-points): 46 s on 4 vCPUs (AMD EPYC).", "Together these used 20 vCPU-minutes."]}}